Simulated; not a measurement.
{"formula": "TiPt3Zn2", "space_group": "P4/mmm", "property": "magnetic ground state among collinear orders", "method": {"name": "r²SCAN", "program": "dft", "known_error": "On metals with no moment on V to Ni or in an f shell in our tests, it told rightly whether a magnet has a net moment or is an antiferromagnet in 4 of 7, gave moments to 7 of 18 that have no magnetic order, and made weak magnets' moments several times too large. Its competing phases and elements may have used any of our builds. Put on one zero, their energies agreed within 0.13 meV per atom in nine of ten, but about one magnetic run in fifty ended in another state."}, "notes": ["The moments are spins alone, and a site's is that within a sphere whose radius is about 0.4 of its atom's shortest bond.", "The values with spin–orbit coupling rest on a further run, with no atom moved and the spins started along c. All the others leave it out.", "r²SCAN can give a metal moments that are too large, or that the real one lacks, and can choose the wrong order."], "caution": "Some of these results are doubtful; see the notes after them.", "values": {"magnetic_order": "antiferromagnetic", "kind_of_order_is_decided_in_this_method": false, "net_moment_μB_per_formula_unit": 0.0, "site_moments_μB": {"Ti": [0.62, -0.62]}, "with_spin_orbit": {"sizes_of_spin_moments_μB": {"Ti": 0.6}}, "without_it_on_the_same_k_points": {"sizes_of_spin_moments_μB": {"Ti": 0.63}}, "list_of_orders": [{"order": "the ground state's order (spins opposed in none of the Ti–Ti pairs at 2.86 Å and all at 10.68 Å)", "energy_meV_per_magnetic_atom": -0.5}, {"order": "parallel spins", "energy_meV_per_magnetic_atom": 0}, {"order": "spins opposed in none of the Ti–Ti pairs at 2.86 Å and half at 10.68 Å", "energy_meV_per_magnetic_atom": 0.5}, {"order": "spins opposed in 1/4 of the Ti–Ti pairs at 2.86 Å and all at 10.68 Å", "energy_meV_per_magnetic_atom": 15.7}]}, "structure": {"cell": {"a": 2.861, "c": 10.678}, "sites": [["Ti", "1a", 0, 0, 0], ["Pt", "1d", 0.5, 0.5, 0.5], ["Pt", "2h", 0.5, 0.5, 0.1733], ["Zn", "2g", 0, 0, 0.3398]], "relaxed_in": "r²SCAN", "starting_structure": "a calculated one from the Alexandria database"}, "ground_state": {"method": "r²SCAN", "program": "dft", "energy_above_hull_meV_per_atom": 38}, "notes_on_the_results": {"notes": ["By their coarse meshes of k-points, the list's energies can be several meV off.", "The magnetic order is undecided, since the lowest states are too close to rank with confidence. One of them has a net moment of 0.8 μB per formula unit, and the values are for another. Spins are parallel out to 10.32 Å, and opposed in all of the Ti–Ti pairs at 10.68 Å and in all at 11.05 Å. The spins form alternating (001) layers, 10.7 Å apart.", "This is the lowest state found from 11 collinear starts. The list's distances and energies, per Ti, are from rougher runs with fewer k-points, on the structure relaxed from parallel spins. With the full k-points, and relaxed only where that promised a gain, this state lies 0.4 meV per Ti below parallel spins. Relaxing this order promised next to no gain, so its structure is the one to which the parallel start relaxed. The list leaves out further states, from +16.9 up."]}}